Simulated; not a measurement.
{"formula": "Mg3MnSe4", "space_group": "Pmn2_1", "property": "band gap and magnetic moments under pressure", "method": {"name": "r²SCAN+rVV10, from cells of slightly less and more volume with the shape and atoms relaxed, at 0 K", "program": "dft", "known_error": "In our tests of r²SCAN on nine mostly stiff crystals without moments, the gap's dE/d ln V was on average 1.0 eV from the measured one and its dE/dP 7 meV per GPa, though a soft crystal's error per GPa can be many times that, and those tests say nothing of a magnet's slopes."}, "notes": ["The remaining notes are on the crystal's structure and ground state.", "Without a U, the gap in r²SCAN+rVV10 of a compound with moments on an open d shell can be several times too narrow.", "r²SCAN+rVV10 can choose the wrong magnetic order, or give one to a crystal that really has none."], "structure": {"cell": {"a": 8.386, "b": 7.261, "c": 6.782}, "sites": [["Mg", "2a", 0, 0.1652, 0], ["Mg", "4b", 0.2504, 0.6671, -0.0004], ["Mn", "2a", 0, 0.8327, 0.4993], ["Se", "2a", 0, 0.1633, 0.6207], ["Se", "2a", 0, 0.8322, 0.1249], ["Se", "4b", 0.2483, 0.6678, 0.6204]], "relaxed_in": "r²SCAN+rVV10", "starting_structure": "a guess, made by putting other elements into another crystal's structure, and relaxing or resizing it with learned potentials"}, "values": {"gap_slope_with_pressure_meV_per_GPa": 62.7, "gap_slope_with_log_volume_eV": -3.26, "least_direct_gap_slope_with_log_volume_eV": -3.26, "log_moment_slope_with_log_volume": 0.03, "hydrostatic_bulk_modulus_GPa": 52.0}, "ground_state": {"method": "r²SCAN+rVV10", "program": "dft", "energy_above_hull_meV_per_atom": 29, "band_gap_eV": 2.86, "magnetic_order": "antiferromagnetic"}, "notes_on_the_results": {"notes": ["With 2% less and more volume (steps of 0.02 in ln V), and the shape and atoms relaxed, in the same magnetic order, the pressure changes by +1.08 and −1.00 GPa, which is a bulk modulus of 52.0 GPa. Each 1% of volume changes a by 0.32%, b by 0.33% and c by 0.35%.", "The r²SCAN+rVV10 gap changes by +66 meV when squeezed and by −65 meV when stretched, so dE/d ln V is −3.26 eV and dE/dP is 62.7 meV per GPa.", "The gap stays direct, so the least direct gap has nearly the same slope.", "The integral of the spin density's size, which is 0.63 μB per atom, changes by −0.06% when squeezed and by +0.06% when stretched, so d ln m/d ln V is 0.03."]}, "run_times": {"this_property": ["r²SCAN+rVV10 relaxation in a fixed cell, 9 runs (32 atoms, 54 k-points, spin-polarised): from 43 s (2 steps) to 2.1 min (4 steps) on 16 vCPUs (AMD EPYC), summing to 14 min.", "r²SCAN+rVV10 single point with band energies, 3 runs (32 atoms, 54 k-points, bands at 22 k-points, spin-polarised): 86 s to 1.7 min each on 16 vCPUs (AMD EPYC), summing to 4.6 min.", "Together these used 4.8 vCPU-hours."]}}